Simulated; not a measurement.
{"formula": "KBaRu2O8", "space_group": "C2/m", "property": "relaxed structure and formation energy", "method": {"name": "r²SCAN", "program": "dft", "known_error": "On oxides and halides in our tests, it missed measured formation enthalpies by 0.07 eV per atom and volumes by 1% on average. Its competing phases and elements may have used any of our builds. Put on one zero, their energies agreed within 0.13 meV per atom in nine of ten, but about one magnetic run in fifty ended in another state."}, "notes": ["A learned potential took the relaxation's first steps, and DFT finished it. No distortion of lower symmetry was looked for, except any that an order of spins or orbitals brings, so the crystal may be unstable against one.", "The hull is built from a list of measured and predicted phases of these elements, in the same method. Most of those were relaxed by a learned potential and then loosely by DFT, which in a few left the potential's cell as it was.", "In our tests the cohesive energies of 22 transition metals missed by 0.4 eV per atom on average, and a compound carries its elements' errors in proportion.", "The states at the Fermi level are averaged over about 0.1 eV.", "A label such as O1 counts that element's sites, in the structure's order.", "The formation energy is relative to bcc K, bcc Ba, hcp Ru and O₂ molecules.", "Our list of phases has no other structure of this formula, so none was compared.", "Without a U, r²SCAN can turn an insulating oxide or halide with moments into a metal.", "The calculation leaves out spin–orbit coupling, which is strong on Ru, and can change or remove the moments, and with them the order and any gap.", "r²SCAN can give a metal moments that are too large, or that the real one lacks, and can choose the wrong order."], "caution": "Some of these results are doubtful; see the notes after them.", "structure": {"cell": {"a": 10.522, "b": 6.726, "c": 6.679, "beta": 110.34}, "sites": [["K", "2a", 0, 0, 0], ["Ba", "2d", 0, 0.5, 0.5], ["Ru", "4i", 0.2127, 0, 0.69], ["O", "4i", 0.1882, 0, 0.4172], ["O", "4i", 0.3878, 0, 0.8131], ["O", "8j", 0.1344, 0.2061, 0.7575]], "relaxed_in": "r²SCAN", "before_relaxation": {"source": "a calculated one from the Alexandria database", "space_group": "C2/m", "cell": {"a": 10.997, "b": 6.646, "c": 6.83, "beta": 109.99}, "sites": [["K", "2a", 0, 0, 0], ["Ba", "2d", 0, 0.5, 0.5], ["Ru", "4i", 0.2107, 0, 0.6894], ["O", "4i", 0.1719, 0, 0.4153], ["O", "4i", 0.3816, 0, 0.7979], ["O", "8j", 0.139, 0.2135, 0.7633]]}}, "values": {"formation_energy_eV_per_atom": -1.457, "energy_above_hull_meV_per_atom": 66, "cohesive_energy_eV_per_atom": 4.64, "band_gap_eV": 0.0, "states_at_fermi_level_per_eV_per_atom": 0.44, "unenhanced_sommerfeld_coefficient_mJ_per_K2_per_mol_of_atoms": 1.03, "density_g_per_cm3": 3.8, "volume_Å3_per_atom": 18.47, "magnetic_order": "ferromagnetic", "kind_of_order_is_decided_in_this_method": false, "net_moment_μB_per_formula_unit": 3.0, "dimensions_of_bonding": 3, "is_polar": false, "nearest_neighbours_Å": {"Ru–O": 1.74, "Ba–O": 2.68, "K–O": 2.8}, "neighbours": {"K": "6 O (2 at 2.80 and 4 at 2.85 Å)", "Ba": "8 O (4 at 2.68, 2 at 2.74 and 2 at 3.13 Å)", "Ru": "4 O (1 at 1.74 and 3 at 1.75 Å) [RuO₄ tetrahedron, angles 104 to 113°]", "O1": "1 Ru at 1.75 Å, 1 K at 2.80 Å and 1 Ba at 3.13 Å", "O2": "1 Ru at 1.74 Å and 1 Ba at 2.74 Å", "O3": "1 Ru at 1.75 Å, 1 Ba at 2.68 Å and 1 K at 2.85 Å"}, "shortest_distances_of_other_pairs_Å": {"K–Ru": 3.54, "Ba–Ru": 3.66}, "lowest_mixture_of_other_formulas": [{"formula": "BaRu2O6", "space_group": "P-31m", "share_of_atoms": 0.375, "formation_energy_eV_per_atom": -1.666, "structure_is_by_analogy": true}, {"formula": "K3Ru2O8", "space_group": "R-3m", "share_of_atoms": 0.361, "formation_energy_eV_per_atom": -1.384, "structure_is_from": "Alexandria"}, {"formula": "Ba3Ru2O9", "space_group": "R-3c", "share_of_atoms": 0.194, "formation_energy_eV_per_atom": -2.036, "structure_is_from": "Alexandria"}, {"formula": "O2", "space_group": "C2/m", "share_of_atoms": 0.069, "formation_energy_eV_per_atom": -0.028, "structure_is_from": "the Materials Project"}], "energy_above_that_mixture_meV_per_atom": 66}, "notes_on_the_results": {"notes": ["Through its 8 O, Ba shares edges with 2 Ru, and corners with 4 Ru. Through its 4 O, Ru shares an edge with 1 Ba, and corners with 2 Ba. That count leaves out K.", "The magnetic order is undecided, since the lowest states are too close to rank with confidence.", "Any gap is under 0.05 eV. Its Fermi level lies about 0.2 eV below a gap of about 0.6 eV, with 1 hole between them for every 12 atoms."]}, "run_times": {"relaxation_and_ground_state": ["The learned potential PET-MAD, first guess at the structure, which DFT may not use (12 atoms): 12 s on 4 vCPUs (Intel Xeon).", "r²SCAN single point, 5 runs (12 atoms): from 15 s (100 k-points, spin-polarised, light settings) to 27 s (96 k-points, spin-polarised, light settings) on 4 vCPUs (Intel Xeon), summing to 1.7 min.", "r²SCAN single point, 15 runs (spin-polarised): from 9 s (24 atoms, 48 k-points, light settings) to 34 s (24 atoms, 192 k-points) on 16 vCPUs (Intel Xeon), summing to 4.2 min.", "r²SCAN relaxation (12 atoms, 180 k-points, spin-polarised, 8 steps): 36 s on 16 vCPUs (Intel Xeon).", "r²SCAN single point with band energies, 2 runs (12 atoms, 384 k-points, spin-polarised): 40 s (bands at 68 k-points) and 86 s (bands at 298 k-points) on 16 vCPUs (Intel Xeon).", "Together these used 2.0 vCPU-hours."]}}